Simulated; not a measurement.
{"formula": "Zr6Ru7Al16", "space_group": "Fm-3m", "property": "shifts of the vibrations at Γ with pressure", "method": {"name": "harmonic modes at Γ, from force constants by displacements in r²SCAN, in cells with 2% less and more volume, with the shape and atoms relaxed, in the same magnetic order", "program": "The DFT code, with our own scripts for the modes and their slopes", "known_error": "In our only test on a metal, Sb, the slope was nearly twice the measured one, while in 14 insulators without moments, half of 62 measured slopes, all under 10 cm⁻¹ per GPa, were met within 0.4."}, "notes": ["A Grüneisen parameter is −d ln ν/d ln V, and a slope is that times the frequency over the bulk modulus, both at zero pressure and 0 K.", "In our tests, two codes' Grüneisen parameters differed by up to 0.15 for lines above 170 cm⁻¹, and mostly by up to 0.4 for those from 90 to 150, and none under 90 was compared. For a line near 90 cm⁻¹ that pressure softens fast, they were −5.9 and −4.4.", "In our tests on 20 non-magnetic metals in r²SCAN, 1.5 times the k-points along each axis changed the highest line's Grüneisen parameter by 3% or less in 18, and by 10 and 14% in the other two.", "The magnetic order lowers the symmetry, and so splits some lines. Their means are given.", "The k-points can move a metal's low modes far: in our tests a denser mesh raised one by half in one metal, and made a large imaginary one real in another."], "caution": "Some of these results are doubtful; see the notes after them.", "structure": {"cell": {"a": 12.293}, "sites": [["Zr", "24e", 0.2943, 0, 0], ["Ru", "4a", 0, 0, 0], ["Ru", "24d", 0, 0.25, 0.25], ["Al", "32f", 0.1194, 0.1194, 0.1194], ["Al", "32f", 0.3353, 0.3353, 0.3353]], "relaxed_in": "r²SCAN", "starting_structure": "a calculated one from the Materials Project"}, "values": {"highest_mode_slope_cm-1_per_GPa": 4.4, "highest_mode_gruneisen_parameter": 1.78, "least_gruneisen_parameter_of_modes_from_50_cm-1": 0.8, "modes": [{"frequency_cm-1": 68, "symmetry": "T1u", "allowed_in": "infrared", "gruneisen_parameter": 4.1, "slope_cm-1_per_GPa": 1.8, "kinetic_energy_and_motion": "Zr 70%, Ru 24%"}, {"frequency_cm-1": 73, "symmetry": "T2u", "allowed_in": "neither Raman nor infrared", "gruneisen_parameter": 3.5, "slope_cm-1_per_GPa": 1.6, "kinetic_energy_and_motion": "Ru 76%"}, {"frequency_cm-1": 80, "symmetry": "Eg", "allowed_in": "Raman", "gruneisen_parameter": 0.8, "slope_cm-1_per_GPa": 0.4, "kinetic_energy_and_motion": "Zr 91%"}, {"frequency_cm-1": 108, "symmetry": "T2g", "allowed_in": "Raman", "gruneisen_parameter": 2.2, "slope_cm-1_per_GPa": 1.5, "kinetic_energy_and_motion": "Zr 80%, Al 20%"}, {"frequency_cm-1": 119, "symmetry": "T2u", "allowed_in": "neither Raman nor infrared", "gruneisen_parameter": 2.1, "slope_cm-1_per_GPa": 1.6, "kinetic_energy_and_motion": "Ru 65%, Zr 25%"}, {"frequency_cm-1": 124, "symmetry": "T1u", "allowed_in": "infrared", "gruneisen_parameter": 1.7, "slope_cm-1_per_GPa": 1.4, "kinetic_energy_and_motion": "Ru 75%"}, {"frequency_cm-1": 125, "symmetry": "A1g", "allowed_in": "Raman", "gruneisen_parameter": 1.7, "slope_cm-1_per_GPa": 1.3, "kinetic_energy_and_motion": "Zr 99%"}, {"frequency_cm-1": 142, "symmetry": "T1u", "allowed_in": "infrared", "gruneisen_parameter": 2.1, "slope_cm-1_per_GPa": 1.9, "kinetic_energy_and_motion": "Ru 50%, Zr 39%"}, {"frequency_cm-1": 148, "symmetry": "T1g", "allowed_in": "neither Raman nor infrared", "gruneisen_parameter": 1.8, "slope_cm-1_per_GPa": 1.7, "kinetic_energy_and_motion": "Zr 93%"}, {"frequency_cm-1": 157, "symmetry": "Eu", "allowed_in": "neither Raman nor infrared", "gruneisen_parameter": 1.1, "slope_cm-1_per_GPa": 1.1, "kinetic_energy_and_motion": "Ru 84%, Al 16%"}, {"frequency_cm-1": 163, "symmetry": "T2u", "allowed_in": "neither Raman nor infrared", "gruneisen_parameter": 1.4, "slope_cm-1_per_GPa": 1.5, "kinetic_energy_and_motion": "Zr 56%, Ru 42%"}, {"frequency_cm-1": 189, "symmetry": "T1u", "allowed_in": "infrared", "gruneisen_parameter": 1.53, "slope_cm-1_per_GPa": 1.8, "kinetic_energy_and_motion": "Ru 80%, Zr 17%"}, {"frequency_cm-1": 203, "symmetry": "T1u", "allowed_in": "infrared", "gruneisen_parameter": 1.23, "slope_cm-1_per_GPa": 1.6, "kinetic_energy_and_motion": "Ru 86%"}, {"frequency_cm-1": 214, "symmetry": "A2u", "allowed_in": "neither Raman nor infrared", "gruneisen_parameter": 2.18, "slope_cm-1_per_GPa": 3.0, "kinetic_energy_and_motion": "Ru 61%, Al 39%"}, {"frequency_cm-1": 239, "symmetry": "A2u", "allowed_in": "neither Raman nor infrared", "gruneisen_parameter": 1.83, "slope_cm-1_per_GPa": 2.8, "kinetic_energy_and_motion": "Al 61%, Ru 39%"}, {"frequency_cm-1": 251, "symmetry": "T2g", "allowed_in": "Raman", "gruneisen_parameter": 1.55, "slope_cm-1_per_GPa": 2.5, "kinetic_energy_and_motion": "Al 91%"}, {"frequency_cm-1": 251, "symmetry": "Eu", "allowed_in": "neither Raman nor infrared", "gruneisen_parameter": 1.38, "slope_cm-1_per_GPa": 2.2, "kinetic_energy_and_motion": "Al 100%"}, {"frequency_cm-1": 257, "symmetry": "T1g", "allowed_in": "neither Raman nor infrared", "gruneisen_parameter": 1.36, "slope_cm-1_per_GPa": 2.2, "kinetic_energy_and_motion": "Al 97%"}, {"frequency_cm-1": 258, "symmetry": "T1u", "allowed_in": "infrared", "gruneisen_parameter": 1.4, "slope_cm-1_per_GPa": 2.3, "kinetic_energy_and_motion": "Al 80%"}, {"frequency_cm-1": 267, "symmetry": "A1g", "allowed_in": "Raman", "gruneisen_parameter": 1.69, "slope_cm-1_per_GPa": 2.9, "kinetic_energy_and_motion": "Al 99%"}, {"frequency_cm-1": 280, "symmetry": "T2g", "allowed_in": "Raman", "gruneisen_parameter": 1.44, "slope_cm-1_per_GPa": 2.6, "kinetic_energy_and_motion": "Al 97%"}, {"frequency_cm-1": 284, "symmetry": "T1u", "allowed_in": "infrared", "gruneisen_parameter": 1.52, "slope_cm-1_per_GPa": 2.8, "kinetic_energy_and_motion": "Al 84%"}, {"frequency_cm-1": 285, "symmetry": "Eg", "allowed_in": "Raman", "gruneisen_parameter": 1.55, "slope_cm-1_per_GPa": 2.8, "kinetic_energy_and_motion": "Al 91%"}, {"frequency_cm-1": 287, "symmetry": "T2u", "allowed_in": "neither Raman nor infrared", "gruneisen_parameter": 1.69, "slope_cm-1_per_GPa": 3.1, "kinetic_energy_and_motion": "Al 88%"}, {"frequency_cm-1": 301, "symmetry": "T2g", "allowed_in": "Raman", "gruneisen_parameter": 1.59, "slope_cm-1_per_GPa": 3.0, "kinetic_energy_and_motion": "Al 94%"}, {"frequency_cm-1": 303, "symmetry": "T1u", "allowed_in": "infrared", "gruneisen_parameter": 2.02, "slope_cm-1_per_GPa": 3.9, "kinetic_energy_and_motion": "Al 82%, Ru 17%"}, {"frequency_cm-1": 306, "symmetry": "A2u", "allowed_in": "neither Raman nor infrared", "gruneisen_parameter": 1.92, "slope_cm-1_per_GPa": 3.7, "kinetic_energy_and_motion": "Al 100%"}, {"frequency_cm-1": 353, "symmetry": "A1g", "allowed_in": "Raman", "gruneisen_parameter": 1.79, "slope_cm-1_per_GPa": 4.0, "kinetic_energy_and_motion": "Al 100%"}, {"frequency_cm-1": 355, "symmetry": "T1g", "allowed_in": "neither Raman nor infrared", "gruneisen_parameter": 1.49, "slope_cm-1_per_GPa": 3.4, "kinetic_energy_and_motion": "Al 96%"}, {"frequency_cm-1": 366, "symmetry": "T2u", "allowed_in": "neither Raman nor infrared", "gruneisen_parameter": 1.61, "slope_cm-1_per_GPa": 3.8, "kinetic_energy_and_motion": "Al 88%"}, {"frequency_cm-1": 366, "symmetry": "Eg", "allowed_in": "Raman", "gruneisen_parameter": 1.53, "slope_cm-1_per_GPa": 3.6, "kinetic_energy_and_motion": "Al 100%"}, {"frequency_cm-1": 372, "symmetry": "Eu", "allowed_in": "neither Raman nor infrared", "gruneisen_parameter": 1.78, "slope_cm-1_per_GPa": 4.2, "kinetic_energy_and_motion": "Al 84%, Ru 16%"}, {"frequency_cm-1": 384, "symmetry": "T2g", "allowed_in": "Raman", "gruneisen_parameter": 1.58, "slope_cm-1_per_GPa": 3.9, "kinetic_energy_and_motion": "Al 99%"}, {"frequency_cm-1": 387, "symmetry": "T1u", "allowed_in": "infrared", "gruneisen_parameter": 1.78, "slope_cm-1_per_GPa": 4.4, "kinetic_energy_and_motion": "Al 90%"}], "bulk_modulus_GPa": 157}, "ground_state": {"method": "r²SCAN", "program": "dft", "energy_above_hull_meV_per_atom": 23, "magnetic_order": "antiferromagnetic"}, "notes_on_the_results": {"notes": ["If it's really a metal, free electrons largely hide the infrared lines.", "Its harmonic spectrum, by frozen waves, has a mode of 40i cm⁻¹ at X, so the crystal may distort at 0 K, and all of this is for the undistorted structure. r²SCAN can invent an imaginary mode in a magnetic metal: in our test it gave a stable ferromagnet (hcp Co) a large one, in two programs.", "The remaining notes are on the crystal's structure and ground state.", "Only some starts reach its moments, and DFT often gives such a metal moments that the real one lacks, so this one's may not be real.", "In its magnetic order, a distortion strains the crystal by up to 0.4% and shifts atoms by up to 0.03 Å, which is averaged out in the structure that is given."]}, "run_times": {"this_property": ["r²SCAN relaxation in a fixed cell, 5 runs (58 atoms, 96 k-points, spin-polarised): from 1.7 min (2 steps) to 3.6 min (4 steps) on 16 vCPUs (AMD EPYC), summing to 12 min.", "r²SCAN finite-difference Γ-point phonons with their ground state, 3 runs (58 atoms, 96 k-points, spin-polarised): 3.3 to 3.9 h each on 16 vCPUs (AMD EPYC), summing to 10 h.", "Together these used 171 vCPU-hours."]}}